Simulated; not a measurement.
{"formula": "Li2La2Ti3O10", "space_group": "I4/mmm", "property": "phonon spectrum", "method": {"name": "harmonic phonons by finite displacements in r²SCAN", "program": "Our DFT code for the forces and phonopy 4.13 for the interpolation, with our own scripts for the force constants and sums", "known_error": "In our tests of r²SCAN, 11 of 136 crystals with a measured structure had an imaginary mode, and in 7 crystals whose lowest mode was at 20i to 73i cm⁻¹, VASP's lay within 9 cm⁻¹ of it."}, "notes": ["The force constants are from frozen waves at 4 distinct wavevectors, on a superlattice that is at least 7 Å across.", "The LO–TO splitting is from Born charges and ε∞ found by perturbation theory in our DFT code with r²SCAN.", "The optical frequencies at Γ are without the shift of the longitudinal modes.", "The zone's boundary is listed only where a wave doubles the cell.", "The dispersion's lines are in the reciprocal axes of the conventional cell, and run from Γ up to the wave that doubles the primitive cell. A point with * is interpolated, which is least sure for the lowest branches, and can make a real mode imaginary. At ζ = 0 the longitudinal modes have their shift for that direction. On a superlattice under 10 Å across, a low mode with * can be off by half or more, as one was in our test of HfVGe.", "A negative frequency is an imaginary one.", "Wavevectors q are in the reciprocal axes of the conventional cell.", "The remaining notes are on the crystal's structure and ground state.", "The gap in r²SCAN is typically 20 to 30% too narrow, by our tests."], "caution": "Some of these results are doubtful; see the notes after them.", "structure": {"cell": {"a": 3.851, "c": 26.351}, "sites": [["Li", "4d", 0, 0.5, 0.25], ["La", "4e", 0, 0, 0.4183], ["Ti", "2a", 0, 0, 0], ["Ti", "4e", 0, 0, 0.1591], ["O", "4c", 0, 0.5, 0], ["O", "4e", 0, 0, 0.0731], ["O", "4e", 0, 0, 0.2261], ["O", "8g", 0, 0.5, 0.144]], "relaxed_in": "r²SCAN", "starting_structure": "a calculated one from the Materials Project"}, "values": {"has_imaginary_modes": true, "most_imaginary_frequency_cm-1": -191, "most_imaginary_at": "q = (1/2, 1/2, 0)", "highest_frequency_cm-1": 888, "optical_frequencies_at_gamma_cm-1": [66, 66, 70, 70, 111, 127, 127, 158, 158, 158, 181, 181, 190, 204, 212, 212, 221, 222, 222, 224, 247, 247, 273, 273, 276, 301, 301, 303, 322, 367, 367, 383, 383, 438, 438, 461, 505, 506, 543, 543, 546, 546, 587, 595, 595, 673, 825, 854], "highest_longitudinal_frequency_at_gamma_cm-1": 888, "frequencies_at_zone_boundary_cm-1": {"q = (1/2, 1/2, 0)": [-191, -134, -124, 74, 100, 106, 107, 119, 121, 149, 162, 162, 183, 188, 236, 237, 255, 286, 286, 289, 305, 305, 313, 317, 345, 365, 390, 400, 432, 433, 438, 443, 448, 458, 459, 463, 464, 477, 477, 489, 489, 497, 499, 501, 525, 593, 750, 750, 807, 810, 870], "q = (1/2, 0, 1/2)": [-98, 78, 87, 91, 98, 101, 136, 142, 153, 162, 163, 170, 199, 204, 227, 232, 238, 253, 286, 289, 290, 302, 307, 313, 314, 320, 345, 345, 359, 360, 370, 390, 404, 404, 412, 421, 429, 469, 490, 506, 511, 523, 530, 550, 552, 574, 713, 714, 792, 795, 817], "q = (0, 0, 1)": [40, 40, 46, 54, 54, 73, 73, 95, 127, 127, 150, 150, 184, 184, 196, 197, 200, 216, 216, 217, 217, 218, 230, 248, 248, 272, 272, 299, 302, 302, 324, 366, 366, 380, 383, 383, 438, 438, 466, 506, 535, 544, 544, 546, 546, 595, 595, 673, 709, 854, 888]}, "dispersion_cm-1": {"(ζ, 0, 0)": {"ζ = 0": [0, 0, 0, 66, 66, 70, 111, 125, 127, 127, 158, 158, 158, 181, 190, 192, 204, 212, 216, 221, 222, 224, 247, 247, 263, 273, 276, 301, 301, 303, 322, 361, 367, 367, 383, 438, 438, 461, 489, 505, 506, 543, 546, 546, 563, 587, 595, 673, 775, 825, 854], "ζ = 1/2*": [-98, 78, 87, 91, 98, 101, 126, 153, 162, 163, 163, 168, 176, 221, 227, 230, 238, 254, 279, 290, 290, 306, 307, 313, 314, 320, 342, 353, 359, 359, 363, 393, 404, 404, 413, 419, 430, 469, 490, 506, 511, 522, 531, 549, 552, 574, 713, 714, 792, 795, 817], "ζ = 1": [40, 40, 46, 54, 54, 73, 73, 95, 127, 127, 150, 150, 184, 184, 196, 197, 200, 216, 216, 217, 217, 218, 230, 248, 248, 272, 272, 299, 302, 302, 324, 366, 366, 380, 383, 383, 438, 438, 466, 506, 535, 544, 544, 546, 546, 595, 595, 673, 709, 854, 888]}, "(ζ, ζ, 0)": {"ζ = 0": [0, 0, 0, 66, 66, 70, 111, 125, 127, 127, 158, 158, 158, 181, 190, 192, 204, 212, 216, 221, 222, 224, 247, 247, 263, 273, 276, 301, 301, 303, 322, 361, 367, 367, 383, 438, 438, 461, 489, 505, 506, 543, 546, 546, 563, 587, 595, 673, 775, 825, 854], "ζ = 1/4*": [44, 66, 66, 94, 100, 101, 103, 115, 116, 141, 170, 188, 198, 204, 237, 240, 242, 254, 268, 273, 282, 301, 308, 322, 325, 336, 339, 349, 358, 367, 376, 378, 380, 381, 410, 418, 450, 460, 484, 489, 514, 514, 519, 542, 549, 589, 677, 742, 800, 807, 824], "ζ = 1/2": [-191, -134, -124, 74, 100, 106, 107, 119, 121, 149, 162, 162, 183, 188, 236, 237, 255, 286, 286, 289, 305, 305, 313, 317, 345, 365, 390, 400, 432, 433, 438, 443, 448, 458, 459, 463, 464, 477, 477, 489, 489, 497, 499, 501, 525, 593, 750, 750, 807, 810, 870]}, "(0, 0, ζ)": {"ζ = 0": [0, 0, 0, 66, 66, 70, 70, 111, 127, 127, 158, 158, 181, 181, 188, 200, 204, 212, 212, 221, 222, 222, 224, 247, 247, 273, 273, 301, 301, 303, 322, 367, 367, 379, 383, 383, 438, 438, 467, 506, 535, 543, 543, 546, 546, 595, 595, 673, 709, 854, 888], "ζ = 1/2*": [25, 25, 30, 61, 61, 72, 72, 104, 127, 127, 154, 154, 182, 182, 192, 200, 200, 213, 213, 220, 220, 222, 226, 248, 248, 273, 273, 301, 301, 301, 323, 367, 367, 379, 383, 383, 438, 438, 466, 506, 535, 543, 543, 546, 546, 595, 595, 673, 709, 854, 888], "ζ = 1": [40, 40, 46, 54, 54, 73, 73, 95, 127, 127, 150, 150, 184, 184, 196, 197, 200, 216, 216, 217, 217, 218, 230, 248, 248, 272, 272, 299, 302, 302, 324, 366, 366, 380, 383, 383, 438, 438, 466, 506, 535, 544, 544, 546, 546, 595, 595, 673, 709, 854, 888]}}, "density_of_states": {"bin_width_cm-1": 50, "percent_of_modes": [1, 7, 7, 9, 9, 10, 10, 10, 7, 6, 9, 4, 0, 1, 3, 2, 4, 0], "percent_imaginary": 2.0}, "mean_frequency_cm-1": null, "zero_point_energy_meV_per_atom": null, "vibrational_entropy_J_per_K_mol_atoms": null, "isochoric_heat_capacity_J_per_K_mol_atoms": null}, "ground_state": {"method": "r²SCAN", "program": "our DFT code", "energy_above_hull_meV_per_atom": 15, "magnetic_order": "none"}, "notes_on_the_results": {"notes": ["There are imaginary modes at 2 of the 4 wavevectors that were calculated. The lowest calculated mode is 191i cm⁻¹ at q = (1/2, 1/2, 0). It has 100% of its kinetic energy on O, and moves the atoms mostly perpendicular to c. O moves furthest. So the crystal would distort at 0 K, unless zero-point motion prevents it. Heat can make such a structure stable, which harmonic phonons can't show.", "The sums over the modes don't count as values, since they need every mode to be real. With every imaginary mode, which is 2.0% of all, taken as a real one of the same size, the sums over the zone give a mean frequency of 350 cm⁻¹, a zero-point energy of 65.0 meV per atom, and at 298 K an entropy of 20.1 and a heat capacity of 19.3 J/(K·mol of atoms)."]}, "run_times": {"this_property": ["Our DFT code, r²SCAN single point (17 atoms, 200 k-points): 17 s on 4 vCPUs (AMD EPYC).", "Our DFT code, r²SCAN single point, 50 runs: from 15 s (17 atoms, 200 k-points) to 70 s (34 atoms, 100 k-points) on 16 vCPUs, summing to 25 min.", "Our DFT code, r²SCAN DFPT permittivity and Born charges with their ground state (17 atoms, 81 k-points, further k-points of its own for the field's response): 15 s on 16 vCPUs (AMD EPYC).", "phonopy, phonon spectrum and thermal properties from given force constants (17 atoms): 4 s on 4 vCPUs (AMD EPYC).", "phonopy, phonon density of states from given force constants (17 atoms): 2 s on 4 vCPUs (AMD EPYC).", "phonopy, phonon dispersion from given force constants (17 atoms): 2 s on 4 vCPUs (AMD EPYC).", "Together these used 6.7 vCPU-hours."]}}